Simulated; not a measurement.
{"material": "amorphous Sb₁₆Ge₁₄Se₅₃Te₁₇", "nominal_atomic_percent": {"Ge": 14.0, "Sb": 16.0, "Se": 53.0, "Te": 17.0}, "how_its_cells_were_made": "A learned potential (a NEP) cooled 6 melts of about 100 atoms (starting temperature 1200 K) at 0.7 K/ps, under 0.3 GPa, and another, PET-MAD, annealed them. VASP, in r²SCAN+rVV10 without spin, then relaxed each glass's atoms and volume at 0 K. The melts were cooled under a load, which was chosen to bring six trial glasses near their measured densities. So fast a quench leaves more disorder than a real glass has, and the composition may really crystallise or unmix.", "cell": "Number 6 of 6. One cell's values scatter about the glass's.", "atoms_in_the_cell": {"Ge": 14, "Sb": 16, "Se": 53, "Te": 17}, "structure": {"method": "A learned potential's quench, last relaxed in r²SCAN+rVV10 by our DFT code.", "cubic_cell_side_angstrom": 14.68, "positions_angstrom": {"Ge": [[11.67, 8.33, 13.21], [7.92, 12.58, 1.2], [7.58, 12.24, 12.23], [1.51, 4.84, 1.86], [2.34, 2.97, 13.57], [1.05, 13.32, 10.78], [2.01, 10.74, 1.61], [9.05, 9.16, 2.66], [4.36, 2.56, 1.92], [5.38, 5.7, 13.07], [11.47, 5.49, 7.42], [0.12, 12.41, 14.49], [11.21, 5.26, 13.56], [8.61, 7.34, 5.98]], "Sb": [[3.03, 3.58, 5.04], [12.53, 8.96, 2.46], [0.51, 4.81, 7.47], [8.1, 4.24, 7.59], [14.38, 0.31, 2.21], [1.76, 12.72, 7.53], [5.95, 8.91, 11.79], [10.83, 8.7, 8.96], [4.67, 12.19, 10.12], [4.28, 10.48, 4.47], [3.17, 5.11, 10.14], [11.83, 0.12, 7.1], [1.09, 7.64, 3.97], [5.85, 13.89, 4.02], [7.96, 5.81, 0.63], [11.21, 11.54, 12.25]], "Se": [[3.43, 12.91, 4.28], [6.81, 6.5, 7.24], [1.21, 7.16, 1.42], [13.25, 7.34, 4.35], [8.95, 13.41, 13.82], [11.95, 3.57, 12.06], [9.82, 6.97, 12.56], [5.77, 13.54, 1.39], [12.84, 3.61, 6.94], [14.05, 13.45, 12.47], [12.96, 13.06, 1.18], [2.1, 13.06, 0.97], [12.74, 9.5, 11.45], [11.59, 1.81, 9.18], [0.43, 3.44, 0.24], [0.59, 10.08, 14.45], [1.77, 2.01, 11.49], [0.29, 14.51, 8.88], [2.97, 5.25, 13.16], [1.58, 11.25, 9.71], [11.13, 10.25, 14.5], [6.87, 4.02, 13.76], [10.22, 5.67, 5.38], [9.54, 9.34, 6.78], [12.41, 10.92, 8.62], [2.98, 1.45, 3.51], [10.23, 4.18, 0.72], [6.69, 2.31, 2.37], [9.94, 5.35, 9.2], [3.9, 4.88, 1.97], [0.14, 14.1, 4.64], [4.26, 13.35, 7.81], [3.38, 6.14, 7.65], [0.41, 4.7, 10.02], [5.71, 6.33, 10.8], [7.02, 3.25, 9.77], [3.95, 1.53, 14.5], [0.57, 4.34, 3.95], [10.47, 7.45, 1.83], [7.65, 10.19, 1.02], [13.1, 6.64, 14.05], [6.77, 13.81, 10.64], [1.73, 2.49, 7.03], [3.33, 9.27, 12.19], [10.72, 10.49, 3.62], [8.98, 10.58, 11.2], [12.83, 7.34, 8.0], [5.64, 7.46, 14.55], [4.19, 9.9, 1.88], [7.43, 7.95, 3.99], [0.85, 10.32, 3.66], [9.18, 13.55, 3.0], [5.69, 11.37, 13.24]], "Te": [[9.57, 1.3, 5.83], [12.65, 12.73, 4.77], [9.93, 0.44, 10.46], [2.02, 8.27, 8.14], [1.84, 7.7, 10.87], [10.07, 2.01, 12.77], [5.94, 9.95, 9.07], [6.92, 11.44, 4.85], [4.75, 2.65, 8.7], [8.03, 0.11, 7.81], [10.04, 12.78, 8.05], [13.42, 10.56, 6.3], [9.9, 1.12, 1.8], [12.09, 1.74, 3.27], [5.73, 2.35, 6.15], [3.19, 14.49, 11.66], [7.17, 4.69, 3.16]]}}, "density": {"method": "The volume that VASP's r²SCAN+rVV10 gave after the learned potential's quench.", "known_error": "It was about 4% under the measured density in 32 chalcogenide glasses and films.", "g_per_cm3": 4.89}, "thermal_conductivity": {"method": "Calculated by the harmonic theory of Allen and Feldman, in r²SCAN+rVV10 without spin, by our plane-wave PAW DFT code. That relaxed the cell's atoms again at its volume, to 0.003 eV/Å, and found its force constants by perturbation theory, at 300 eV and Γ. They were interpolated to 4×4×4 wavevectors. The long-ranged forces of the Born charges are left out in this cell, where the filled and empty levels at that k-point, which may be a defect's, lie within 0.5 eV, and the levels there are smeared by 0.05 eV. A mode's diffusivity sums its couplings to the others by the heat flux, and we gave that sum's delta function a Gaussian's standard deviation of 0.34 meV, which is four spacings of the lower half of the modes. The modes have Bose–Einstein statistics, and the structure is frozen at every temperature. Anharmonicity, the long free paths of sound waves, any electrons' heat and a film's interfaces are left out.", "known_error": "It usually reads low, and it failed its check on changes. For about 35 chalcogenide glasses and films at room temperature, it gave a median of about 0.75 of the measured value, and 0.6 to 1.15 for eight in ten. Most bulk selenides read about 0.7, as did Ge₂Sb₂Te₅, the best-measured film, while one laboratory's films and two Te-rich glasses mostly read high. It followed the changes among bulk Ge–Ga–Se glasses, but among like tellurides it did worse than assuming none. Other temperatures are unchecked, and many such glasses soften or crystallise below 600 K.", "at_300_k_w_per_m_k": 0.126, "along_x_y_and_z_at_300_k_w_per_m_k": [0.125, 0.129, 0.124], "by_temperature_w_per_m_k": {"100 K": 0.117, "150 K": 0.122, "200 K": 0.124, "250 K": 0.126, "300 K": 0.126, "400 K": 0.127, "500 K": 0.127, "600 K": 0.127}}, "run_times": ["r²SCAN+rVV10 relaxation, perturbation theory and Allen–Feldman sums in our DFT code (100 atoms): 1,121 s on 16 vCPUs (AMD EPYC)."]}